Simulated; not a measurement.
{"formula": "Mg2HgTe3", "space_group": "Cc", "property": "phonon spectrum", "method": {"name": "harmonic phonons by finite displacements in r²SCAN+rVV10", "program": "The DFT code for the forces and phonopy 4.13 for the interpolation, with our own scripts for the force constants and sums", "known_error": "In our tests of r²SCAN on insulators without moments, the highest optical frequency at Γ, without any longitudinal shift, was typically 1.3% from the measured one (91 crystals) and the entropy at 298 K 1.2% (62), with nine in ten within about 6 and 4%, but one soft polar mode was 30% too low."}, "notes": ["The force constants are from frozen waves at 6 distinct wavevectors, on a superlattice that is at least 15 Å across.", "The LO–TO splitting is from Born charges and ε∞ found by perturbation theory with r²SCAN.", "The optical frequencies at Γ are without the shift of the longitudinal modes.", "The sums over the modes are given whether or not the crystal survives to each temperature, and leave out anharmonicity and thermal expansion.", "An instability between the calculated wavevectors could be missed, as could a weak one to a uniform strain.", "The Debye temperature is that of a Debye spectrum with the same mean frequency, and can lie far from the usual one, which rests on the sound waves.", "The dispersion's lines are in the reciprocal axes of the conventional cell, and run from Γ up to the wave that doubles the primitive cell. A point with * is interpolated, which is least sure for the lowest branches, and can make a real mode imaginary. At ζ = 0 the longitudinal modes have their shift for that direction.", "Wavevectors q are in the reciprocal axes of the conventional cell. After ≡ comes the shortest equivalent one.", "The values leave out spin–orbit coupling.", "The remaining notes are on the crystal's structure and ground state.", "The gap in r²SCAN+rVV10 is typically 20 to 30% too narrow, by our tests.", "With spin–orbit coupling a gap in r²SCAN+rVV10 is usually too narrow, so it needn't be nearer the real one than the gap without."], "values": {"has_imaginary_modes": false, "highest_frequency_cm-1": 280, "optical_frequencies_at_gamma_cm-1": [24, 25, 34, 34, 41, 48, 53, 57, 64, 66, 106, 106, 111, 113, 116, 120, 121, 125, 125, 128, 132, 239, 241, 241, 243, 243, 246, 247, 248, 250, 255, 256, 268], "highest_longitudinal_frequency_at_gamma_cm-1": 280, "frequencies_at_zone_boundary_cm-1": {"q = (1, 0, 0) ≡ (0, 1, 0)": [21, 24, 25, 27, 30, 33, 38, 41, 52, 55, 63, 64, 74, 81, 104, 109, 114, 121, 122, 124, 125, 128, 129, 129, 239, 240, 241, 244, 246, 246, 247, 249, 257, 263, 270, 275], "q = (0, 0, 1/2)": [22, 22, 23, 23, 33, 33, 49, 49, 54, 54, 61, 61, 80, 80, 110, 110, 115, 115, 121, 121, 126, 126, 130, 130, 238, 238, 244, 244, 245, 245, 247, 247, 256, 256, 271, 271], "q = (1/2, 1/2, 0)": [22, 27, 29, 30, 34, 36, 43, 49, 55, 57, 63, 68, 76, 86, 102, 106, 112, 113, 121, 123, 124, 127, 129, 133, 238, 241, 242, 243, 244, 246, 247, 251, 256, 257, 264, 276], "q = (1/2, 1/2, 1/2)": [23, 23, 26, 27, 34, 35, 41, 48, 50, 51, 55, 60, 84, 91, 98, 102, 113, 117, 121, 125, 126, 127, 129, 132, 237, 240, 240, 242, 245, 246, 248, 254, 261, 264, 270, 274], "q = (1, 0, 1/2) ≡ (0, 1, 1/2)": [24, 24, 30, 30, 37, 37, 49, 49, 55, 55, 61, 61, 90, 90, 99, 99, 109, 109, 122, 122, 126, 126, 131, 131, 239, 239, 241, 241, 243, 243, 252, 252, 259, 259, 270, 270]}, "dispersion_cm-1": {"(ζ, 0, 0)": {"ζ = 0": [0, 0, 0, 24, 25, 34, 34, 43, 48, 53, 57, 64, 66, 106, 109, 111, 113, 116, 121, 121, 125, 127, 129, 132, 239, 241, 241, 243, 243, 247, 248, 250, 255, 255, 268, 278], "ζ = 1/2*": [19, 24, 27, 29, 34, 38, 42, 45, 54, 60, 64, 66, 78, 91, 97, 109, 112, 114, 121, 122, 124, 128, 129, 132, 239, 239, 242, 242, 245, 247, 249, 249, 256, 259, 267, 274], "ζ = 1": [21, 24, 25, 27, 30, 33, 38, 41, 52, 55, 63, 64, 74, 81, 104, 109, 114, 121, 122, 124, 125, 128, 129, 129, 239, 240, 241, 244, 246, 246, 247, 249, 257, 263, 270, 275]}, "(0, ζ, 0)": {"ζ = 0": [0, 0, 0, 24, 25, 34, 34, 41, 49, 55, 57, 63, 66, 106, 107, 111, 113, 117, 120, 124, 125, 127, 128, 133, 239, 241, 241, 243, 244, 246, 247, 250, 253, 257, 267, 280], "ζ = 1/2*": [13, 22, 25, 29, 32, 36, 36, 40, 48, 52, 57, 61, 65, 97, 104, 110, 118, 119, 120, 122, 125, 128, 129, 131, 238, 240, 242, 244, 245, 246, 248, 249, 256, 262, 265, 278], "ζ = 1": [21, 24, 25, 27, 30, 33, 38, 41, 52, 55, 63, 64, 74, 81, 104, 109, 114, 121, 122, 124, 125, 128, 129, 129, 239, 240, 241, 244, 246, 246, 247, 249, 257, 263, 270, 275]}, "(0, 0, ζ)": {"ζ = 0": [0, 0, 0, 24, 25, 34, 36, 41, 48, 53, 57, 63, 66, 106, 107, 111, 114, 116, 121, 123, 125, 125, 132, 132, 239, 241, 241, 243, 243, 247, 248, 248, 255, 256, 268, 276], "ζ = 1/4*": [14, 14, 23, 25, 31, 32, 45, 48, 48, 55, 57, 61, 62, 101, 109, 112, 112, 114, 122, 123, 125, 125, 131, 132, 237, 240, 241, 244, 246, 246, 247, 249, 255, 257, 269, 274], "ζ = 1/2": [22, 22, 23, 23, 33, 33, 49, 49, 54, 54, 61, 61, 80, 80, 110, 110, 115, 115, 121, 121, 126, 126, 130, 130, 238, 238, 244, 244, 245, 245, 247, 247, 256, 256, 271, 271]}}, "density_of_states": {"bin_width_cm-1": 20, "percent_of_modes": [1, 16, 13, 5, 4, 10, 17, 0, 0, 0, 0, 5, 21, 7]}, "mean_frequency_cm-1": 135, "mean_frequency_by_element_cm-1": {"Mg": 228, "Hg": 58, "Te": 98}, "debye_temperature_of_the_mean_frequency_K": 259, "widest_gap_cm-1": 103, "branch_groups": [{"branches": 24, "range_cm-1": [0, 133], "kinetic_energy_percent": {"Te": 69, "Hg": 25}}, {"branches": 12, "range_cm-1": [236, 280], "kinetic_energy_percent": {"Mg": 88, "Te": 12}}], "zero_point_energy_meV_per_atom": 25.1, "vibrational_free_energy_meV_per_atom": {"50 K": 23, "100 K": 15, "200 K": -13, "298 K": -53, "600 K": -218, "1000 K": -496}, "vibrational_entropy_J_per_K_mol_atoms": {"50 K": 9.7, "100 K": 19.8, "200 K": 34.0, "298 K": 43.3, "600 K": 60.3, "1000 K": 72.9}, "isochoric_heat_capacity_J_per_K_mol_atoms": {"50 K": 11.4, "100 K": 17.8, "200 K": 22.5, "298 K": 23.8, "600 K": 24.6, "1000 K": 24.8}, "isochoric_specific_heat_at_298_K_J_per_g_K": 0.226, "mean_on_site_force_constant_N_per_m": {"Mg": 80, "Hg": 62, "Te": 97}, "rms_displacement_along_one_axis_at_298_K_Å": {"Mg": 0.152, "Hg": 0.187, "Te": 0.141}, "rms_displacement_along_one_axis_at_0_K_Å": {"Mg": 0.064, "Hg": 0.048, "Te": 0.044}, "rms_displacement_by_axis_at_298_K_Å": {"Mg": {"a": 0.15, "b": 0.15, "c": 0.154}, "Hg": {"a": 0.186, "b": 0.186, "c": 0.19}, "Te": {"a": 0.139, "b": 0.138, "c": 0.145}}}, "structure": {"cell": {"a": 7.917, "b": 13.709, "c": 7.936, "beta": 109.59}, "sites": [["Mg", "4a", 0, 0.0827, 0], ["Mg", "4a", 0.0044, 0.2496, 0.5006], ["Hg", "4a", 0.0025, 0.4159, 0.9991], ["Te", "4a", 0.3739, 0.0854, 0.1207], ["Te", "4a", 0.3771, 0.253, 0.6286], ["Te", "4a", 0.3832, 0.4161, 0.128]], "relaxed_in": "r²SCAN+rVV10", "starting_structure": "a calculated one from the Alexandria database"}, "ground_state": {"method": "r²SCAN+rVV10", "program": "dft", "energy_above_hull_meV_per_atom": 12, "magnetic_order": "none"}, "notes_on_the_results": {"notes": ["The zone's boundary is listed only where a wave doubles the cell. The softest mode there has 66% of its kinetic energy on Hg and 33% on Te. Hg moves furthest."]}, "run_times": {"this_property": ["r²SCAN+rVV10 single point (12 atoms, 4×4×4 k-mesh): 37 s on 4 vCPUs (AMD EPYC).", "r²SCAN+rVV10 single point, 162 runs: from 14 s (12 atoms, 4×4×4 k-mesh) to 47 s (24 atoms, 32 k-points) on 16 vCPUs (AMD EPYC), summing to 82 min.", "r²SCAN DFPT permittivity and Born charges with their ground state (12 atoms, 36 k-points, 6×6×6 k-mesh for the density and further k-points of its own for the field's response): 8 s on one H100 GPU.", "phonopy, phonon spectrum and thermal properties from given force constants (12 atoms): 5 s on 4 vCPUs (Intel Xeon).", "phonopy, phonon density of states from given force constants (12 atoms): 2 s on 4 vCPUs (Intel Xeon).", "phonopy, phonon dispersion from given force constants (12 atoms): 1 s on 4 vCPUs (Intel Xeon).", "Together these used 22 vCPU-hours and 8 s of an H100."]}}